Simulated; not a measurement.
{"material": "CuAu(101) on Mo₂N(001) (anti-anatase structure)", "family": "metal films on conducting carbides and nitrides", "design": {"metal": "CuAu(101)", "substrate": "Mo2N(001)"}, "interface": "CuAu(101) on Mo₂N(001) (anti-anatase structure)", "metal_structure": "L1₀", "model": "A clean film on a clean face, at 0 K. It is strained to a common cell with at least six of its atoms to a layer, and never to a smaller one or a multiple of that, even where the two lattices match, so it usually meets the face at many different sites. The work of adhesion is the work to part them, or twice the metal's surface energy if that is less. The contact angle follows from it by the Young–Dupré equation.", "method": "r²SCAN+rVV10 with PAW at 450 eV, in the DFT code. The learned potential PET-MAD searched for the face's reconstruction and the film's placing, and DFT relaxed the lowest that it found, with the ceramic's lower half held and the film's outer layers rigid. There is no dipole correction. Each material's crystal and surface energy, and an insulator's band edges, were calculated once beforehand, and aren't among this design's timed runs.", "check_against_measurements": {"summary": "The work of adhesion was compared with published wetting, mostly read at second hand (Samsonov 1980, Xiao 1996, Nicholas 1998, Frage 2002, and others). Nearly all is of liquid drops, whose works were divided by 0.78, the median ratio of the liquids' measured tensions to the calculated surface energies. Only six pairs on these crystals were scored, too few for a verdict. Changes between Ag, Cu, Co and Ni on TiN were 0.89 J/m² off, against 1.68 for predicting none. The one change of substrate was 2.7 J/m² off, against a single doubtful angle for Co on ZrN, so the least change is supported only for a change of metal. On TiN and TiC, Ag, Cu, Co and Sn came out 0.5 to 1.2 J/m² too high. Pairs that reacted in the laboratory or were disputed were left out, though some are allowed here, such as Co on TiC. The angle was not scored, and the height is unchecked. Those six are all on the rock salt structure. Two that were found later, Cu on Mo₂C and Ag on Ti₂SnC, were missed by 0.1 and 0.2 J/m². The second was calculated to wet fully, so its value is just twice silver's surface energy. The other structures are unchecked, as are films of Sb, Bi and compounds.", "properties": {"work of adhesion": {"bar": "missed, with an error in a change of 1.30 J/m² where at most 0.45 was allowed, on 4 independent changes where 8 were needed", "least_change_taken_as_resolved": "1.5 J/m²"}}}, "warnings": ["The film is perfectly ordered, and none of its elements is let gather at a face. Its contact angle is only formal."], "work_of_adhesion_J_per_m2": 2.81, "work_to_part_J_per_m2": 2.89, "work_to_part_before_sides_relax_J_per_m2": 3.28, "work_to_part_by_PET_MAD_J_per_m2": 2.15, "given_back_as_sides_relax_J_per_m2": {"film": 0.18, "ceramic": 0.22}, "contact_angle_degrees": 0, "metal_surface_energy_J_per_m2": 1.41, "ceramic_surface_energy_mean_of_both_faces_J_per_m2": 2.3, "first_layer_above_highest_ceramic_atom_angstrom": 2.17, "first_layer_to_nearest_ceramic_atom": {"Au–Mo": {"least_angstrom": 2.69, "mean_angstrom": 2.73, "film_atoms": 4, "film_atoms_near_the_least": 4, "near_means_within_angstrom": 0.35}, "Au–N": {"least_angstrom": 2.97, "mean_angstrom": 3.05, "film_atoms": 4, "film_atoms_near_the_least": 4, "near_means_within_angstrom": 0.35}, "Cu–Mo": {"least_angstrom": 2.74, "mean_angstrom": 2.81, "film_atoms": 4, "film_atoms_near_the_least": 4, "near_means_within_angstrom": 0.35}, "Cu–N": {"least_angstrom": 2.05, "mean_angstrom": 2.76, "film_atoms": 4, "film_atoms_near_the_least": 1, "near_means_within_angstrom": 0.35}}, "in_the_top_angstrom_of_a_cell_of_the_bare_face": "1 N and 2 Mo", "area_angstrom2": 54.1, "film_principal_strains": [0.0556, -0.0068], "angle_as_laid_between_film_shortest_in_plane_bond_and_face_shortest_repeat_degrees": 11.3, "k_mesh": [5, 3, 1], "crystals": ["Mo₂N is indexed in I41/amd, with a = 4.248 Å, c = 7.903 Å, as DFT relaxed it. It started from the Crystallography Open Database's entry 1541975, which PET-MAD relaxed first.", "CuAu is indexed in P4/mmm, with a = 2.845 Å, c = 3.533 Å, as DFT relaxed it. It started from the Crystallography Open Database's entry 9004223, which PET-MAD relaxed first."], "structure_relaxed_by_PET_MAD": {"cell_angstrom": [[4.248, 4.248, 0.0], [-8.495, 4.248, 0.0], [0.0, 0.0, 30.191]], "elements": ["Mo", "Mo", "Mo", "N", "N", "N", "Mo", "Mo", "Mo", "Mo", "Mo", "Mo", "N", "N", "N", "Mo", "Mo", "Mo", "Mo", "Mo", "Mo", "N", "N", "N", "Mo", "Mo", "Mo", "Mo", "Mo", "Mo", "N", "N", "N", "Mo", "Mo", "Mo", "Mo", "Mo", "Mo", "N", "N", "N", "Mo", "Mo", "Mo", "Mo", "Mo", "Mo", "N", "N", "N", "Mo", "Mo", "Mo", "Cu", "Cu", "Cu", "Cu", "Au", "Au", "Au", "Au", "Cu", "Cu", "Cu", "Cu", "Au", "Au", "Au", "Au", "Cu", "Cu", "Cu", "Cu", "Au", "Au", "Au", "Au", "Cu", "Cu", "Cu", "Cu", "Au", "Au", "Au", "Au"], "positions_angstrom": [[-4.236, 4.249, 5.77], [-8.483, 4.249, 5.77], [0.012, 4.249, 5.77], [-4.248, 6.371, 5.5], [-0.001, 2.123, 5.5], [-0.001, 6.371, 5.5], [-2.124, 6.373, 5.861], [2.124, 2.125, 5.861], [-2.124, 2.125, 5.861], [-2.12, 4.246, 7.546], [-6.368, 4.246, 7.546], [2.127, 4.246, 7.546], [-4.248, 4.247, 7.765], [4.247, 4.247, 7.765], [-0.001, 4.247, 7.765], [-4.254, 6.371, 7.66], [-0.006, 2.124, 7.66], [-0.006, 6.371, 7.66], [-2.124, 6.372, 9.612], [2.124, 2.124, 9.612], [-2.124, 2.124, 9.612], [-2.124, 4.248, 9.722], [-6.372, 4.248, 9.722], [2.124, 4.248, 9.722], [-4.248, 4.248, 9.832], [0.0, 0.0, 9.832], [-0.0, 4.248, 9.832], [-4.252, 6.36, 11.503], [0.0, 2.13, 11.493], [0.001, 6.386, 11.495], [-2.129, 6.327, 11.709], [2.114, 2.077, 11.722], [-2.127, 2.073, 11.698], [-2.14, 4.217, 11.773], [-6.358, 4.215, 11.786], [2.112, 4.196, 11.768], [-4.266, 4.223, 13.65], [4.25, 4.212, 13.751], [-0.01, 4.209, 13.761], [-4.263, 6.347, 13.58], [0.004, 2.087, 13.566], [-4.265, 2.072, 13.559], [-2.124, 6.352, 13.859], [2.111, 2.05, 13.88], [-2.126, 2.083, 13.819], [-2.152, 4.171, 15.606], [-6.364, 4.2, 15.633], [2.117, 4.29, 15.641], [-4.267, 4.188, 15.681], [-8.506, 4.19, 15.815], [-0.022, 4.19, 15.866], [-4.227, 6.318, 15.653], [-0.136, 2.061, 15.654], [0.104, 6.307, 15.624], [2.005, 6.449, 17.634], [-1.292, 9.722, 17.994], [4.063, 8.642, 17.917], [0.869, 11.865, 18.02], [4.636, 5.994, 18.315], [1.372, 9.271, 18.168], [6.725, 8.058, 18.298], [-0.787, 7.07, 18.182], [3.466, 4.981, 20.411], [0.292, 8.167, 20.345], [5.587, 7.123, 20.438], [2.428, 10.27, 20.377], [2.905, 7.643, 20.154], [-0.243, 10.823, 20.265], [5.059, 9.796, 20.158], [-2.365, 8.698, 20.27], [1.578, 6.87, 22.475], [-1.608, 10.056, 22.475], [3.702, 8.994, 22.475], [0.516, 12.18, 22.475], [4.233, 6.34, 22.475], [1.047, 9.525, 22.475], [6.357, 8.463, 22.475], [-1.076, 7.401, 22.475], [2.832, 5.617, 24.691], [-0.354, 8.803, 24.691], [4.956, 7.741, 24.691], [1.77, 10.927, 24.691], [2.301, 8.272, 24.691], [-0.885, 11.458, 24.691], [4.425, 10.396, 24.691], [-3.009, 9.334, 24.691]]}, "structure_relaxed_by_DFT": {"cell_angstrom": [[4.248, 4.248, 0.0], [-8.495, 4.248, 0.0], [0.0, 0.0, 30.191]], "elements": ["Mo", "Mo", "Mo", "N", "N", "N", "Mo", "Mo", "Mo", "Mo", "Mo", "Mo", "N", "N", "N", "Mo", "Mo", "Mo", "Mo", "Mo", "Mo", "N", "N", "N", "Mo", "Mo", "Mo", "Mo", "Mo", "Mo", "N", "N", "N", "Mo", "Mo", "Mo", "Mo", "Mo", "Mo", "N", "N", "N", "Mo", "Mo", "Mo", "Mo", "Mo", "Mo", "N", "N", "N", "Mo", "Mo", "Mo", "Cu", "Cu", "Cu", "Cu", "Au", "Au", "Au", "Au", "Cu", "Cu", "Cu", "Cu", "Au", "Au", "Au", "Au", "Cu", "Cu", "Cu", "Cu", "Au", "Au", "Au", "Au", "Cu", "Cu", "Cu", "Cu", "Au", "Au", "Au", "Au"], "positions_angstrom": [[-4.236, 4.249, 5.77], [-8.483, 4.249, 5.77], [0.012, 4.249, 5.77], [-4.248, 6.371, 5.5], [-0.001, 2.123, 5.5], [-0.001, 6.371, 5.5], [-2.124, 6.373, 5.861], [2.124, 2.125, 5.861], [-2.124, 2.125, 5.861], [-2.12, 4.246, 7.546], [-6.368, 4.246, 7.546], [2.127, 4.246, 7.546], [-4.248, 4.247, 7.765], [4.247, 4.247, 7.765], [-0.001, 4.247, 7.765], [-4.254, 6.371, 7.66], [-0.006, 2.124, 7.66], [-0.006, 6.371, 7.66], [-2.124, 6.372, 9.612], [2.124, 2.124, 9.612], [-2.124, 2.124, 9.612], [-2.124, 4.248, 9.722], [-6.372, 4.248, 9.722], [2.124, 4.248, 9.722], [-4.248, 4.248, 9.832], [0.0, 0.0, 9.832], [0.0, 4.248, 9.832], [-4.249, 6.364, 11.495], [-0.001, 2.109, 11.489], [0.002, 6.386, 11.488], [-2.123, 6.363, 11.718], [2.121, 2.118, 11.731], [-2.122, 2.112, 11.715], [-2.138, 4.24, 11.788], [-6.366, 4.244, 11.787], [2.13, 4.233, 11.79], [-4.252, 4.25, 13.581], [4.261, 4.225, 13.671], [0.006, 4.24, 13.718], [-4.25, 6.366, 13.577], [0.01, 2.115, 13.564], [-4.251, 2.104, 13.561], [-2.125, 6.37, 13.855], [2.119, 2.113, 13.876], [-2.12, 2.103, 13.831], [-2.149, 4.212, 15.558], [-6.341, 4.219, 15.607], [2.142, 4.267, 15.578], [-4.234, 4.221, 15.596], [-8.486, 4.26, 15.717], [0.002, 4.237, 15.842], [-4.246, 6.358, 15.671], [-0.074, 2.147, 15.647], [0.034, 6.333, 15.634], [1.99, 6.519, 17.591], [-1.337, 9.786, 17.917], [4.037, 8.677, 17.876], [0.888, 11.891, 17.968], [4.594, 6.029, 18.276], [1.363, 9.285, 18.117], [6.714, 8.127, 18.231], [-0.776, 7.112, 18.147], [3.491, 4.972, 20.358], [0.312, 8.184, 20.291], [5.624, 7.129, 20.371], [2.446, 10.28, 20.324], [2.913, 7.67, 20.093], [-0.233, 10.84, 20.161], [5.068, 9.817, 20.085], [-2.355, 8.726, 20.181], [1.528, 6.957, 22.374], [-1.657, 10.143, 22.374], [3.652, 9.081, 22.374], [0.466, 12.267, 22.374], [4.183, 6.426, 22.374], [0.997, 9.612, 22.374], [6.307, 8.55, 22.374], [-1.126, 7.488, 22.374], [2.782, 5.704, 24.59], [-0.404, 8.89, 24.59], [4.906, 7.828, 24.59], [1.72, 11.014, 24.59], [2.251, 8.359, 24.59], [-0.935, 11.544, 24.59], [4.375, 10.482, 24.59], [-3.059, 9.421, 24.59]]}, "work_of_adhesion_is_capped": "The calculated work to part is larger than the metal's own work of cohesion, so the work of adhesion is the latter. The work to part is the interface's, and a margin of under about 0.1 J/m² doesn't settle which would break first.", "run_times": ["search of a film's placings with PET-MAD (86 atoms): 58 s on 16 vCPUs (AMD EPYC).", "r²SCAN+rVV10 relaxation of a slab, 5 runs (32 to 86 atoms): 129 to 1,186 s each on 16 vCPUs (AMD EPYC, Intel Xeon)."]}